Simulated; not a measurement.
{"material": "amorphous Si oxynitride with 50% N", "nominal_atomic_percent": {"N": 30.77, "O": 30.77, "Si": 38.46}, "how_its_cells_were_made": "The learned potential PET-MAD-S 1.6 cooled 6 melts of about 104 atoms (starting temperature 3800 to 4400 K) at 83 to 98 K/ps, with its pressure corrected to DFT's, to 45% of their starting temperature, and then to 300 K in a few ps. VASP, in r²SCAN+rVV10 without spin, then relaxed each glass's atoms and volume at 0 K. Springs kept the hot anions from pairing. So fast a quench leaves more disorder than a real glass has, and the composition may really crystallise or unmix.", "cell": "Number 2 of 6. One cell's values scatter about the glass's.", "atoms_in_the_cell": {"N": 32, "O": 32, "Si": 40}, "structure": {"method": "A learned potential's quench, last relaxed in r²SCAN+rVV10 by our DFT code.", "cubic_cell_side_angstrom": 10.9, "positions_angstrom": {"N": [[5.05, 9.52, 7.33], [9.37, 5.98, 3.01], [9.39, 2.98, 2.83], [7.31, 10.53, 8.48], [10.34, 8.93, 7.35], [4.11, 5.5, 1.9], [0.69, 9.85, 1.54], [2.58, 9.49, 3.02], [9.18, 3.79, 10.74], [5.15, 6.8, 0.14], [4.58, 4.0, 7.15], [2.98, 10.78, 8.76], [10.45, 6.65, 0.31], [2.32, 8.92, 6.82], [7.08, 1.85, 10.17], [7.01, 8.39, 6.42], [1.6, 4.39, 6.78], [0.12, 2.25, 5.05], [4.24, 2.27, 9.82], [0.73, 7.2, 5.67], [10.16, 3.87, 7.17], [3.0, 0.4, 0.83], [0.58, 0.18, 7.49], [0.06, 7.81, 3.16], [6.72, 0.09, 5.72], [8.4, 8.01, 1.86], [6.21, 4.15, 10.76], [9.22, 6.82, 5.7], [0.55, 10.19, 4.75], [7.46, 4.04, 8.2], [0.17, 4.2, 1.46], [10.14, 10.25, 10.07]], "O": [[9.23, 10.64, 1.81], [5.25, 3.62, 3.39], [6.72, 5.65, 6.26], [2.9, 8.26, 0.71], [7.25, 10.09, 0.41], [2.4, 0.85, 5.86], [7.2, 9.98, 3.19], [2.74, 2.28, 7.82], [0.66, 4.54, 9.63], [8.99, 0.71, 4.44], [10.67, 1.51, 0.71], [8.49, 3.27, 5.35], [8.3, 1.73, 7.32], [3.2, 4.55, 4.63], [0.06, 4.84, 4.43], [4.21, 1.12, 3.32], [6.56, 8.09, 9.24], [5.44, 5.95, 8.56], [5.38, 1.98, 1.34], [7.05, 7.03, 4.12], [1.62, 1.15, 3.19], [3.16, 7.44, 4.51], [2.96, 3.1, 2.26], [4.86, 9.45, 4.59], [6.87, 1.64, 3.5], [3.29, 6.33, 6.71], [10.75, 6.32, 8.09], [4.75, 8.04, 2.49], [5.55, 1.61, 7.57], [6.91, 5.62, 1.9], [5.21, 10.74, 10.18], [3.83, 8.06, 9.05]], "Si": [[3.77, 0.61, 10.14], [2.39, 9.71, 1.33], [0.86, 9.34, 3.24], [6.07, 4.9, 7.54], [4.33, 2.57, 8.09], [6.95, 0.83, 7.27], [0.75, 9.66, 6.4], [10.21, 4.49, 2.9], [1.19, 0.92, 4.73], [3.23, 4.75, 6.29], [0.41, 4.79, 8.06], [3.78, 4.29, 3.08], [2.15, 0.82, 7.52], [10.38, 7.3, 6.87], [2.39, 7.44, 5.94], [3.53, 9.3, 8.02], [5.65, 5.38, 0.92], [7.44, 0.31, 4.21], [5.81, 9.55, 5.83], [7.51, 6.96, 5.67], [10.43, 10.78, 0.71], [6.61, 9.05, 7.98], [4.01, 7.19, 1.31], [7.97, 9.64, 1.78], [7.77, 6.68, 2.73], [10.59, 5.05, 0.01], [10.01, 7.28, 1.75], [9.97, 2.87, 1.14], [5.46, 2.09, 2.95], [8.57, 3.31, 7.02], [5.62, 2.57, 10.78], [5.18, 7.24, 9.45], [7.68, 3.52, 9.93], [0.34, 3.75, 5.81], [3.85, 8.63, 3.68], [10.49, 10.15, 8.54], [2.95, 1.45, 2.31], [6.83, 0.14, 10.07], [10.44, 6.71, 4.42], [9.39, 2.27, 4.38]]}}, "density": {"method": "The volume that VASP's r²SCAN+rVV10 gave after the learned potential's quench.", "known_error": "It was 4% from the measured density (root mean square) in 45 oxide glasses and dense films.", "g_per_cm3": 2.67}, "thermal_conductivity": {"method": "Calculated by the harmonic theory of Allen and Feldman, in r²SCAN+rVV10 without spin, by our plane-wave PAW DFT code. That relaxed the cell's atoms again at its volume, to 0.003 eV/Å, and found its force constants by perturbation theory, at 500 eV and Γ. They were interpolated to 4×4×4 wavevectors, with the long-ranged forces of the Born charges. A mode's diffusivity sums its couplings to the others by the heat flux, and we gave that sum's delta function a Gaussian's standard deviation of 1.7 meV, which is four spacings of the lower half of the modes. The modes have Bose–Einstein statistics, and the structure is frozen at every temperature. Anharmonicity, the long free paths of sound waves, any electrons' heat and a film's interfaces are left out.", "known_error": "It usually reads low, and it failed its check on films. For about 55 bulk oxide glasses at room temperature, it gave a median 0.8 of the measured value, and 0.65 to 1.1 for eight in ten. About a quarter of those were measured as diffusivities, which we multiplied by our own heat capacities. For 19 oxide and nitride films the median was 0.8 too, but that range was 0.5 to 1.6, and it predicted the changes between one laboratory's films no better than assuming none. In–Zn and In–Ga–Zn oxides read 0.45 to 0.75, and no oxide of Hf or Zr could be checked. Other temperatures are nearly unchecked, and the cold values can be much lower still, as Si₃N₄'s was at 100 K.", "cautions": ["Some of these results are doubtful; see the notes after them."], "at_300_k_w_per_m_k": 1.09, "along_x_y_and_z_at_300_k_w_per_m_k": [0.87, 1.15, 1.26], "by_temperature_w_per_m_k": {"100 K": 0.447, "150 K": 0.682, "200 K": 0.859, "250 K": 0.992, "300 K": 1.09, "400 K": 1.24, "500 K": 1.32, "600 K": 1.38}, "notes_on_the_results": {"cautions": ["In this cell, halving or doubling the Gaussian changes the value at 100 K by 12%."]}}, "dielectric_response": {"method": "Perturbation theory in r²SCAN+rVV10 by our DFT code, on a shifted 2×2×2 mesh, with the ions' part from the harmonic modes at Γ. One soft mode can dominate that part in a cell.", "known_error": "These weren't themselves checked against measurements. In 356 oxide cells both constants were a median 2% above those of a method in VASP, whose static constant erred by about 25% against measured oxides. That one was 1.6 to 1.8 times too high for five of nine films with much La or Zr, and only 0.4 to 0.6 of the four highest measured constants, those of Nb₂O₅, SrTa₂O₆, LaLuO₃ and a bismuth borate.", "electronic_dielectric_constant": 3.04, "static_dielectric_constant": 5.86, "mean_born_charges_e": {"N": -2.17, "O": -1.84, "Si": 3.21}}, "run_times": ["r²SCAN+rVV10 relaxation, perturbation theory with a field and Allen–Feldman sums in our DFT code (104 atoms): 434 s on 16 vCPUs (AMD EPYC)."]}